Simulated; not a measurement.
{"material": "amorphous Ge₂₃Te₆₆Se₁₁", "family": "selector and phase-change alloys", "design": {"base": "Te", "second": "Se", "second_percent": 11, "third": "Ge", "third_percent": 23, "fourth": null, "fourth_percent": 0}, "nominal_atomic_percent": {"Ge": 23.0, "Se": 11.0, "Te": 66.0}, "method": "One cell of this glass, which learned potentials quenched from the melt and DFT then relaxed. One cell's values scatter about the glass's. The melts were cooled under a load, which was chosen to bring six trial glasses near their measured densities. So fast a quench leaves more disorder than a real glass has, and the composition may really crystallise or unmix. VASP then calculated the cells in r²SCAN+rVV10 at one k-point, without spin. A cell counts as relaxed if no force is over 0.15 eV/Å. A learned potential proposes how the ions follow a strain or a field, and directions in which it slides are pinned. That can leave one cell's modulus a fifth too high. The moduli are Voigt's averages, an upper bound. Neighbours are counted within 0.4 Å of the sum of their covalent radii but not across four-membered rings, and their means are over the atoms. The mean bond length averages each kind of bond's median. The formation energy is from the elements' crystals and molecules, whose runs had their own cutoff and k-meshes, with no correction. The electrons' responses are plain r²SCAN's. The spectrum is of independent electrons on a finer mesh, with the empty bands raised by HSE06's shift. Tauc's line is fitted where α is 100,000 to 400,000 per cm. The index is at 1550 nm, from that spectrum alone. The index leaves out the defects' absorption, below the Tauc gap or under 0.25 eV in r²SCAN. A nearly gapless cell's index can be a fifth from the others'.", "check_against_measurements": {"summary": "Against measurements on chalcogenide films and glasses, this method's mean error, and its root-mean-square error in a change, were: density 3% low and 4% (32 cases, and 1 with no value); Young's modulus 14% low and 20% (32 cases); index 7% high and 11% (18 cases); dielectric constant κ 4% high and 24% (8 cases, and 2 with no value); Tauc gap 22% low and 29% (27 cases). Over amorphous materials of all sorts, they were 1% high and 2% for 50 bond lengths, and 1% high and 13% for 53 coordination numbers. Between like materials the Tauc gap did no better than predicting no change. There were too few cases to judge dielectric constant κ. No formation energy or thermal conductivity was compared.", "properties": {"density": {"bar": "met", "least_change_taken_as_resolved": "10%"}, "Young's modulus": {"bar": "missed, with an error in a change of 20%, against a bar of 13% and 44% for predicting no change", "least_change_taken_as_resolved": "22%"}, "refractive index": {"bar": "missed, with an error in a change of 11%, against a bar of 3.5% and 22% for predicting no change", "least_change_taken_as_resolved": "13%"}, "mean bond length": {"bar": "missed, with an error in a change of 2.7% among films, against a bar of 2% and 22% for predicting no change", "least_change_taken_as_resolved": "4%"}, "mean coordination number": {"bar": "missed, with an error in a change of 13% (15% among films), against a bar of 10% and 69% for predicting no change", "least_change_taken_as_resolved": "17%"}}, "failed": {"Tauc gap, between like materials": "an error in a change of 29%, against a bar of 9% and 24% for predicting no change"}}, "atoms_in_the_cell": {"Ge": 23, "Se": 11, "Te": 66}, "density_g_per_cm3": 5.341, "youngs_modulus_gpa": 21.435, "mean_coordination": 2.54, "mean_bond_length_angstrom": 2.654, "formation_energy_ev_per_atom": 0.032, "refractive_index": 4.336, "tauc_gap_ev": 0.554, "bulk_modulus_gpa": 16.854, "shear_modulus_gpa": 8.321, "hse06_gap_between_levels_at_gamma_ev": 0.402, "failures": ["It gave no response to a field. Its gap in r²SCAN is under 0.25 eV, which is too narrow for a finite field."], "structure_from_the_learned_potential": {"cubic_cell_side_angstrom": 15.024, "positions_angstrom": {"Ge": [[10.273, 13.18, 1.087], [10.177, 14.769, 8.272], [8.869, 4.567, 14.417], [7.022, 1.306, 13.278], [14.085, 12.776, 5.451], [11.546, 0.834, 3.361], [10.076, 5.137, 12.353], [7.883, 0.533, 5.064], [11.881, 9.991, 0.949], [8.639, 11.652, 9.436], [5.158, 13.068, 13.43], [6.665, 8.266, 8.14], [12.324, 14.556, 5.397], [4.453, 11.253, 1.427], [12.268, 12.367, 12.723], [13.624, 0.214, 10.364], [3.295, 6.688, 9.613], [5.732, 9.932, 9.962], [6.297, 6.26, 11.686], [4.001, 14.648, 14.928], [0.922, 2.195, 13.028], [12.07, 1.264, 8.718], [14.32, 9.873, 4.011]], "Se": [[10.892, 11.423, 2.574], [13.082, 10.66, 5.916], [13.19, 1.376, 6.634], [10.61, 13.312, 6.471], [5.806, 11.058, 14.483], [10.109, 12.538, 13.859], [7.235, 13.996, 12.882], [9.665, 13.622, 10.273], [5.162, 5.066, 9.947], [11.935, 14.888, 1.229], [7.589, 10.71, 11.328]], "Te": [[2.26, 10.925, 5.709], [5.686, 5.321, 5.808], [4.92, 1.794, 7.44], [13.68, 12.834, 9.387], [0.125, 12.222, 3.144], [0.507, 9.871, 11.379], [8.157, 1.202, 7.554], [3.533, 7.735, 0.545], [2.505, 14.601, 5.25], [8.763, 6.888, 10.966], [1.418, 8.484, 4.72], [8.047, 9.592, 6.293], [10.078, 8.692, 14.512], [4.579, 7.425, 3.092], [12.508, 7.276, 10.119], [7.76, 13.048, 4.207], [13.012, 8.214, 2.517], [10.111, 5.365, 1.555], [3.692, 12.309, 11.357], [7.886, 6.551, 2.588], [0.421, 0.994, 3.755], [7.77, 13.825, 1.599], [1.341, 5.491, 11.498], [14.493, 4.61, 8.195], [13.029, 15.006, 12.881], [4.73, 8.328, 11.891], [13.024, 2.923, 3.048], [11.134, 3.662, 8.915], [2.186, 10.098, 0.842], [4.06, 13.679, 2.26], [4.449, 14.232, 9.205], [2.117, 5.06, 7.502], [4.432, 7.707, 6.871], [2.849, 10.153, 8.296], [3.48, 4.656, 3.111], [11.836, 9.918, 10.887], [8.034, 9.085, 1.199], [10.3, 9.896, 8.501], [2.274, 2.11, 6.71], [13.904, 2.983, 14.522], [5.087, 1.972, 14.961], [13.527, 6.127, 6.03], [0.662, 13.569, 7.405], [11.446, 4.625, 5.047], [4.223, 1.484, 10.778], [6.378, 5.353, 14.181], [2.99, 3.866, 13.169], [12.5, 6.094, 12.589], [5.616, 1.751, 4.677], [1.178, 13.211, 12.18], [1.432, 14.99, 14.547], [9.282, 2.09, 3.549], [9.911, 6.796, 6.536], [6.954, 2.338, 10.923], [14.831, 5.408, 0.476], [13.776, 11.107, 14.571], [5.607, 10.238, 3.479], [0.471, 8.666, 8.935], [2.053, 1.941, 1.792], [0.697, 7.661, 13.136], [7.704, 5.731, 7.807], [9.237, 1.967, 14.489], [10.241, 2.713, 11.423], [0.745, 1.74, 10.387], [6.909, 11.971, 7.469], [0.825, 5.332, 3.109]]}}, "structure_relaxed_by_dft": {"cubic_cell_side_angstrom": 15.048, "positions_angstrom": {"Ge": [[10.306, 13.174, 1.101], [10.238, 14.767, 8.277], [8.975, 4.615, 14.391], [7.106, 1.321, 13.272], [13.935, 12.772, 5.27], [11.523, 0.917, 3.328], [10.141, 5.2, 12.293], [7.881, 0.49, 5.056], [11.796, 9.949, 0.953], [8.599, 11.655, 9.419], [5.217, 13.108, 13.491], [6.623, 8.28, 8.097], [12.248, 14.613, 5.324], [4.299, 11.239, 1.414], [12.364, 12.371, 12.761], [13.727, 0.17, 10.399], [3.421, 6.939, 9.874], [5.707, 9.967, 10.018], [6.408, 6.287, 11.723], [4.019, 14.71, 14.912], [0.963, 2.23, 13.04], [12.16, 1.211, 8.724], [14.284, 9.799, 3.942]], "Se": [[10.883, 11.414, 2.604], [13.001, 10.636, 5.793], [13.298, 1.287, 6.621], [10.642, 13.291, 6.485], [5.771, 11.073, 14.572], [10.201, 12.572, 13.881], [7.305, 14.028, 12.93], [9.636, 13.63, 10.266], [5.197, 5.178, 9.99], [11.976, 14.881, 1.265], [7.613, 10.703, 11.363]], "Te": [[2.163, 11.054, 5.689], [5.602, 5.2, 5.811], [4.939, 1.794, 7.509], [13.613, 12.842, 9.353], [0.21, 12.108, 3.098], [0.766, 9.952, 11.427], [8.249, 1.232, 7.522], [3.768, 7.73, 0.568], [2.496, 14.579, 5.292], [8.806, 6.981, 10.939], [1.391, 8.495, 4.709], [7.989, 9.662, 6.225], [9.907, 8.753, 14.553], [4.569, 7.487, 3.204], [12.562, 7.451, 10.11], [7.749, 13.045, 4.179], [12.921, 8.146, 2.494], [10.125, 5.372, 1.569], [3.874, 12.295, 11.359], [7.784, 6.41, 2.567], [0.542, 1.015, 3.788], [7.808, 13.82, 1.574], [1.437, 5.681, 11.575], [14.484, 4.562, 8.445], [13.084, 15.041, 12.891], [4.829, 8.352, 12.041], [13.087, 2.979, 3.055], [11.189, 3.626, 8.868], [2.133, 9.933, 0.726], [3.946, 13.688, 2.223], [4.539, 14.291, 9.218], [2.128, 4.954, 7.839], [4.385, 7.627, 6.768], [2.892, 10.074, 8.238], [3.151, 4.638, 3.602], [11.822, 10.059, 10.806], [7.981, 9.022, 1.359], [10.231, 9.871, 8.442], [2.266, 2.172, 6.895], [13.92, 3.047, 14.381], [5.192, 1.973, 14.967], [13.642, 6.038, 6.192], [0.537, 13.412, 7.303], [11.604, 4.651, 4.997], [4.308, 1.486, 10.847], [6.494, 5.36, 14.21], [2.996, 3.943, 13.159], [12.502, 6.277, 12.604], [5.553, 1.648, 4.719], [1.357, 12.971, 12.3], [1.449, 0.089, 14.614], [9.203, 2.091, 3.498], [9.746, 6.872, 6.172], [7.039, 2.353, 10.914], [0.015, 5.393, 0.357], [13.759, 10.964, 14.609], [5.396, 10.251, 3.553], [0.453, 8.765, 8.905], [2.091, 2.097, 1.822], [0.408, 7.74, 13.241], [7.756, 5.778, 7.677], [9.344, 1.992, 14.439], [10.357, 2.713, 11.427], [0.854, 1.69, 10.463], [6.839, 11.99, 7.462], [0.632, 5.595, 3.179]]}}, "run_times": ["melt and quench on a learned NEP in LAMMPS, and an anneal on PET-MAD-S 1.6, 6 runs (100 atoms): 944 to 1,120 s each on 4 vCPUs (AMD EPYC).", "r²SCAN+rVV10 relaxation in VASP, 6 runs (100 atoms): 787 to 1,948 s each on 16 vCPUs (AMD EPYC, Intel Xeon).", "r²SCAN response to a field in VASP, with no result, 2 runs: 118 to 10,200 s each on 16 vCPUs (AMD EPYC, Intel Xeon).", "r²SCAN+rVV10 elastic constants in VASP, 6 runs (100 atoms): 892 to 1,640 s each on 16 vCPUs (AMD EPYC).", "HSE06 levels in VASP, 4 runs (100 atoms): 229 to 335 s each on 16 vCPUs (AMD EPYC, Intel Xeon).", "r²SCAN optical spectrum in VASP, 4 runs (100 atoms): 431 to 836 s each on 16 vCPUs (AMD EPYC, Intel Xeon).", "r²SCAN response to a field in VASP, 2 runs (100 atoms): 2,555 to 3,770 s each on 16 vCPUs (AMD EPYC).", "r²SCAN+rVV10 force constants in VASP, 2 runs (100 atoms): 914 to 1,105 s each on 16 vCPUs (AMD EPYC)."]}